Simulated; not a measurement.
{"material": "amorphous SiO₂/largely crystalline HfO₂ with an oxide layer of 75% Al and 25% Y", "family": "dipole layers between amorphous silica and largely crystalline hafnia", "design": {"dopant": "Al", "codopant": "Y", "share": 25}, "added_cations_1e14_per_cm2": {"Al": 5.44, "Y": 1.81}, "method": "Learned potentials made this structure. NEP89 quenched the two films, and PET-MAD relaxed them, and then, with every mass set to 25 u, melted the middle of the stack at 5000 K, held it at 3200 K for 4.5 ps, cooled it to 1400 K in 9 ps and then to 100 K, and relaxed it. r²SCAN at 500 eV (PAW, Γ point, dipole correction) then relaxed it for up to 12 steps, towards 0.12 eV/Å. Atoms tagged 0 stayed where the potentials put them, and those tagged 2 moved as one body. The undoped stacks' and crystalline oxides' values were calculated beforehand in the DFT code, with the same PAW files. A threshold shift is the vacuum step of a blank, which is the same stack with a layer of HfO₂, less this stack's.", "check_against_measurements": "This method missed its check: for six elements, differences between mean shifts were 0.32 V off, where 0.25 was allowed and predicting no change gives 0.44. That supports a large change's direction, and not its size. The other quantities are unchecked. Measured with Al alone, in other stacks: +40 mV for each 10¹⁴/cm² (Suarez-Segovia et al., IEEE Electron Device Letters), and +0.12 V for 0.56 nm of its oxide (Zheng et al., IEEE Transactions on Electron Devices, 2022). Measured with Y alone, in other stacks: −0.14 V for 0.1 nm of its oxide, and −0.22 V for 0.7 nm (Zheng et al., IEEE Transactions on Electron Devices, 2022).", "limits": "There is no silicon channel, gate metal or fixed charge, and the layer was put at the interface by hand. The potentials have no explicit long-range electrostatics. PET-MAD's energies favour large dipoles more than r²SCAN's do, so it probably exaggerates differences between layers. The slab's free faces can set its gap. The melt's height is fixed by an assumed volume for each oxide, which the added thickness mostly repeats.", "note": "This is one small glass. Its step scatters from glass to glass by 0.6 to 1.2 V, depending on the layer, so only the mean of many is a prediction. A state's shares are as the DFT code divides it among the atoms, and another division would give other shares.", "zero_of_the_shifts": "The blank only adds HfO₂ to HfO₂, which should shift nothing, yet its vacuum step lies 0.26 ± 0.05 V from that of the stack with no layer, for an unknown cause. So the zero of these shifts is unsure by about that much, and those from the blank were mostly more negative than the measured ones. This layer's mean shift is negative from the blank and positive from the stack with no layer, so the calculation doesn't show which way it moves a threshold.", "threshold_shift_of_all_cells_V": {"mean": -0.074, "standard_error": 0.081, "cells": 128, "mean_from_the_stack_with_no_layer": 0.19}, "r2SCAN": {"vacuum_step_hafnia_less_silica_eV": -1.59, "slab_gap_eV": 4.133, "highest_filled_state_shares": {"O": 0.95, "Si": 0.02, "Hf": 0.02, "Al": 0.01, "Y": 0.0}, "lowest_empty_state_shares": {"O": 0.4, "Si": 0.0, "Hf": 0.6, "Al": 0.0, "Y": 0.0}, "threshold_shift_V": -0.037, "largest_force_left_eV_per_angstrom": 0.076, "dopants": {"Al": {"effective_coordination_number": 4.16, "oxygen_bond_angstrom": 1.812, "share_of_its_oxygens_on_Si": 0.14, "share_of_its_oxygens_on_Hf": 0.76}, "Y": {"effective_coordination_number": 5.42, "oxygen_bond_angstrom": 2.27, "share_of_its_oxygens_on_Si": 0.5, "share_of_its_oxygens_on_Hf": 0.5}}, "Si_O_Si_bridges": 44, "oxygens_on_one_Si": 8, "O_O_bonds": 0}, "structure_from_the_learned_potentials": {"cell_angstrom": [10.5, 10.5, 29.0], "elements": "O O O Si O Si Si Si O O O O O O Si O Si Si O O O O O O Si O Si O O Si Si Si O Si O O O Si Si O O O O O O O O Si O O O Si O Si O O O O O O Si O Si O Si O Si O Si O Si O O O O O O O Hf O O O O O O Hf Hf Hf O Hf O Hf O O Hf O O O O O O O O O O Hf O O Hf O O O O Hf O Hf Hf O O O O Hf O Hf O O Hf O O O Hf Hf O O Hf Hf Hf Hf O Hf Hf O O Hf Al O O Al Al Y O O Al Y O O Al O O O Al O O O", "tags": "10100011111111100111100011000101010111110011101110101110000000100111000011211211212212221111122212121121122211221111222221211221111121222221222111111111111111111111", "positions_angstrom": [[5.624, 8.156, 11.614], [4.009, 0.845, 5.941], [10.367, 4.614, 12.199], [4.506, 9.771, 6.056], [3.148, 3.468, 6.408], [2.521, 4.906, 7.004], [3.36, 5.052, 9.953], [8.362, 3.039, 9.226], [5.845, 0.146, 12.596], [7.787, 4.522, 12.806], [1.07, 4.657, 16.283], [10.384, 8.6, 12.406], [1.928, 4.697, 10.581], [8.234, 7.079, 12.526], [4.811, 1.378, 12.559], [4.399, 2.02, 8.301], [7.486, 9.611, 6.247], [5.157, 2.621, 9.631], [3.398, 0.797, 13.119], [2.49, 9.062, 12.143], [7.897, 9.575, 11.916], [7.993, 0.663, 6.106], [10.472, 0.589, 6.49], [8.596, 8.468, 5.833], [6.343, 9.619, 11.495], [6.482, 5.841, 10.987], [9.773, 7.464, 6.389], [3.448, 8.718, 5.344], [9.188, 4.302, 8.518], [3.002, 9.748, 13.537], [3.411, 1.947, 7.003], [7.086, 5.943, 12.495], [0.634, 7.739, 5.499], [9.074, 3.663, 12.244], [2.069, 1.305, 7.661], [3.434, 6.396, 15.017], [1.553, 6.578, 12.402], [8.924, 8.354, 11.786], [1.44, 4.977, 12.13], [6.72, 2.925, 9.231], [2.666, 6.396, 6.296], [0.243, 10.16, 8.886], [9.1, 8.263, 10.172], [4.533, 3.996, 10.2], [2.397, 4.195, 13.133], [9.349, 5.873, 6.316], [6.009, 9.938, 9.928], [1.306, 8.049, 11.798], [1.162, 8.002, 10.167], [8.902, 1.745, 8.384], [4.862, 1.733, 10.964], [9.834, 4.478, 7.029], [3.893, 6.42, 10.654], [9.429, 2.086, 14.84], [8.787, 3.054, 10.776], [1.863, 9.152, 7.185], [10.144, 7.732, 7.965], [6.03, 9.548, 5.474], [9.42, 3.087, 6.224], [0.948, 4.583, 7.178], [9.185, 1.55, 6.784], [3.348, 5.159, 8.362], [5.403, 6.959, 10.536], [7.209, 9.273, 7.81], [2.166, 7.961, 6.07], [5.336, 2.526, 13.596], [10.427, 8.586, 9.291], [9.271, 2.458, 13.264], [1.078, 0.036, 7.546], [4.611, 9.432, 7.653], [5.838, 8.989, 8.608], [5.655, 7.423, 8.996], [3.159, 4.394, 19.428], [6.005, 7.639, 15.831], [1.801, 4.225, 23.603], [3.278, 9.114, 17.59], [8.303, 7.462, 19.227], [4.24, 0.716, 23.653], [1.851, 2.573, 16.297], [0.693, 9.899, 17.772], [1.836, 2.478, 21.646], [8.629, 1.746, 18.505], [1.8, 0.724, 23.6], [7.052, 7.719, 23.604], [3.33, 0.457, 19.51], [5.677, 4.219, 22.13], [0.429, 4.221, 22.128], [8.345, 5.968, 23.228], [0.73, 4.193, 20.04], [7.107, 2.493, 19.418], [0.125, 6.081, 18.25], [1.748, 5.978, 19.482], [5.836, 6.008, 17.995], [4.242, 4.218, 23.654], [5.677, 0.717, 22.131], [9.49, 0.72, 23.656], [8.337, 8.822, 16.75], [1.838, 9.469, 21.646], [0.715, 0.777, 20.008], [9.493, 4.22, 23.653], [1.106, 7.746, 16.505], [0.621, 7.875, 19.914], [9.808, 2.472, 21.838], [4.32, 8.957, 14.039], [3.55, 3.678, 15.989], [8.344, 9.467, 23.229], [9.814, 9.473, 21.84], [4.56, 2.467, 21.84], [7.267, 9.326, 19.575], [5.805, 2.498, 17.788], [7.087, 5.97, 21.644], [9.812, 5.97, 21.834], [3.131, 7.701, 19.8], [4.463, 4.164, 17.752], [5.864, 7.656, 20.034], [9.645, 4.54, 17.296], [8.342, 2.469, 23.23], [4.562, 9.466, 21.838], [7.088, 9.464, 21.647], [7.052, 4.222, 23.6], [1.802, 7.718, 23.597], [4.303, 0.595, 17.678], [1.838, 5.966, 21.641], [9.807, 8.077, 17.879], [9.108, 9.803, 19.076], [4.562, 5.967, 21.837], [0.426, 0.723, 22.13], [3.137, 6.144, 17.672], [5.929, 4.547, 15.899], [3.315, 2.448, 18.04], [1.985, 9.471, 19.522], [1.979, 2.617, 19.58], [9.494, 7.718, 23.65], [6.283, 0.674, 19.942], [0.429, 7.719, 22.125], [5.68, 7.717, 22.13], [3.093, 5.967, 23.226], [3.092, 2.469, 23.229], [4.242, 7.717, 23.654], [7.188, 5.849, 19.578], [3.093, 9.466, 23.228], [7.086, 2.468, 21.648], [7.049, 0.718, 23.6], [4.497, 7.637, 18.403], [4.797, 7.406, 14.495], [8.89, 3.357, 15.79], [0.485, 1.822, 15.128], [6.733, 6.037, 16.36], [1.86, 9.462, 16.357], [4.271, 4.45, 14.09], [5.861, 9.234, 18.06], [5.817, 6.183, 13.542], [2.049, 6.236, 16.189], [6.633, 2.252, 15.559], [8.441, 5.995, 16.699], [5.912, 4.194, 19.984], [6.694, 9.275, 16.399], [5.757, 0.277, 16.138], [2.757, 0.707, 16.411], [0.66, 2.364, 17.954], [10.086, 0.764, 18.567], [8.323, 4.332, 18.931], [8.309, 0.993, 15.176], [1.856, 9.576, 14.629]]}, "structure_after_r2SCAN": {"cell_angstrom": [10.5, 10.5, 29.0], "elements": "O O O Si O Si Si Si O O O O O O Si O Si Si O O O O O O Si O Si O O Si Si Si O Si O O O Si Si O O O O O O O O Si O O O Si O Si O O O O O O Si O Si O Si O Si O Si O Si O O O O O O O Hf O O O O O O Hf Hf Hf O Hf O Hf O O Hf O O O O O O O O O O Hf O O Hf O O O O Hf O Hf Hf O O O O Hf O Hf O O Hf O O O Hf Hf O O Hf Hf Hf Hf O Hf Hf O O Hf Al O O Al Al Y O O Al Y O O Al O O O Al O O O", "tags": "10100011111111100111100011000101010111110011101110101110000000100111000011211211212212221111122212121121122211221111222221211221111121222221222111111111111111111111", "positions_angstrom": [[5.718, 8.093, 11.612], [4.009, 0.845, 5.941], [10.446, 4.548, 12.21], [4.506, 9.771, 6.056], [3.148, 3.468, 6.408], [2.521, 4.906, 7.004], [3.395, 5.028, 9.946], [8.376, 3.034, 9.223], [5.89, 0.079, 12.573], [7.872, 4.46, 12.773], [1.278, 4.457, 16.215], [10.471, 8.588, 12.381], [1.96, 4.671, 10.555], [8.336, 7.024, 12.506], [4.847, 1.294, 12.522], [4.399, 2.02, 8.301], [7.486, 9.611, 6.247], [5.176, 2.589, 9.624], [3.456, 0.696, 13.117], [2.61, 8.97, 12.09], [7.961, 9.534, 11.947], [7.993, 0.663, 6.106], [10.472, 0.589, 6.49], [8.596, 8.468, 5.833], [6.417, 9.559, 11.484], [6.584, 5.804, 10.925], [9.773, 7.464, 6.389], [3.448, 8.718, 5.344], [9.188, 4.302, 8.518], [3.087, 9.63, 13.507], [3.411, 1.947, 7.003], [7.194, 5.886, 12.434], [0.634, 7.739, 5.499], [9.158, 3.598, 12.22], [2.069, 1.305, 7.661], [3.601, 6.268, 14.968], [1.592, 6.538, 12.375], [9.002, 8.327, 11.792], [1.508, 4.935, 12.112], [6.736, 2.91, 9.237], [2.666, 6.396, 6.296], [0.243, 10.16, 8.886], [9.14, 8.243, 10.178], [4.56, 3.965, 10.198], [2.507, 4.158, 13.08], [9.349, 5.873, 6.316], [6.042, 9.912, 9.938], [1.375, 8.008, 11.76], [1.207, 7.986, 10.131], [8.902, 1.745, 8.384], [4.862, 1.682, 10.941], [9.834, 4.478, 7.029], [3.963, 6.367, 10.68], [9.597, 1.921, 14.754], [8.842, 3.015, 10.755], [1.863, 9.152, 7.185], [10.144, 7.732, 7.965], [6.03, 9.548, 5.474], [9.42, 3.087, 6.224], [0.948, 4.583, 7.178], [9.185, 1.55, 6.784], [3.348, 5.159, 8.362], [5.47, 6.914, 10.524], [7.209, 9.273, 7.81], [2.166, 7.961, 6.07], [5.42, 2.426, 13.542], [10.451, 8.581, 9.285], [9.372, 2.367, 13.206], [1.078, 0.036, 7.546], [4.611, 9.432, 7.653], [5.838, 8.989, 8.608], [5.655, 7.423, 8.996], [3.406, 4.181, 19.302], [6.179, 7.476, 15.769], [2.091, 4.005, 23.51], [3.487, 8.918, 17.515], [8.542, 7.25, 19.14], [4.53, 0.496, 23.56], [2.053, 2.369, 16.182], [0.916, 9.711, 17.694], [2.126, 2.258, 21.553], [8.876, 1.539, 18.424], [2.09, 0.505, 23.506], [7.342, 7.5, 23.511], [3.547, 0.286, 19.414], [5.967, 3.999, 22.037], [0.719, 4.002, 22.035], [8.635, 5.748, 23.135], [0.998, 3.97, 19.946], [7.344, 2.284, 19.311], [0.35, 5.876, 18.18], [1.996, 5.757, 19.385], [6.051, 5.802, 17.902], [4.532, 3.998, 23.561], [5.967, 0.497, 22.038], [9.78, 0.501, 23.562], [8.54, 8.642, 16.702], [2.128, 9.25, 21.552], [0.962, 0.561, 19.926], [9.783, 4.0, 23.56], [1.308, 7.558, 16.449], [0.882, 7.673, 19.818], [10.098, 2.253, 21.745], [4.407, 8.858, 14.044], [3.742, 3.494, 15.864], [8.634, 9.248, 23.136], [10.104, 9.253, 21.747], [4.85, 2.248, 21.747], [7.505, 9.117, 19.478], [6.054, 2.323, 17.674], [7.377, 5.751, 21.551], [10.102, 5.75, 21.741], [3.389, 7.495, 19.721], [4.685, 3.963, 17.611], [6.115, 7.443, 19.936], [9.851, 4.358, 17.214], [8.632, 2.25, 23.137], [4.852, 9.247, 21.744], [7.378, 9.244, 21.554], [7.342, 4.002, 23.507], [2.092, 7.499, 23.504], [4.519, 0.399, 17.572], [2.128, 5.747, 21.548], [10.037, 7.889, 17.808], [9.353, 9.594, 19.02], [4.852, 5.748, 21.744], [0.716, 0.504, 22.037], [3.346, 5.956, 17.587], [6.113, 4.385, 15.787], [3.562, 2.246, 17.908], [2.231, 9.259, 19.431], [2.248, 2.385, 19.47], [9.784, 7.498, 23.557], [6.533, 0.465, 19.853], [0.719, 7.499, 22.032], [5.97, 7.497, 22.037], [3.383, 5.747, 23.133], [3.382, 2.25, 23.136], [4.532, 7.497, 23.561], [7.421, 5.641, 19.478], [3.383, 9.246, 23.135], [7.376, 2.248, 21.554], [7.339, 0.499, 23.507], [4.731, 7.437, 18.313], [4.935, 7.306, 14.453], [9.069, 3.163, 15.74], [0.659, 1.669, 15.013], [6.925, 5.862, 16.265], [2.055, 9.275, 16.283], [4.413, 4.359, 13.991], [6.074, 9.046, 17.979], [5.921, 6.109, 13.467], [2.228, 6.049, 16.129], [6.8, 2.078, 15.424], [8.629, 5.796, 16.626], [6.178, 3.985, 19.909], [6.91, 9.103, 16.324], [5.965, 0.098, 16.057], [2.962, 0.498, 16.308], [0.91, 2.122, 17.863], [10.326, 0.557, 18.5], [8.557, 4.121, 18.846], [8.486, 0.814, 15.065], [1.912, 9.426, 14.563]]}, "run_times": ["melt and quench of 2 cells with the learned potential PET-MAD, 64 runs (164 atoms): 2,008 to 5,995 s each on 4 vCPUs (AMD EPYC, Intel Xeon).", "r²SCAN relaxation, 128 runs (164 atoms): 88 to 833 s each on 16 vCPUs (AMD EPYC, Intel Xeon).", "HSE06 single point, 4 runs (164 atoms): 411 to 614 s each on 16 vCPUs (AMD EPYC)."]}